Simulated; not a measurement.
{"formula": "GdRh2Si2", "space_group": "I4/mmm", "property": "the elastic constants, and the bulk, shear and Young's moduli, in a hybrid", "method": {"name": "small strains in a hybrid, starting from the crystal as relaxed in B3LYP", "program": "dft", "run_in": "B3LYP", "in_general": "The crystal is strained slightly along each independent direction, in the hybrid that relaxed it and its own magnetic order. Each cell's atoms are relaxed on a coarse k-mesh, and r²SCAN's change of stress on a fine one corrects for that, except in a magnetic or correlated insulator, or where a strain nearly closes r²SCAN's gap. The moduli are Hill's means at 0 K. The DFT code relaxes the crystal and each strained cell's atoms, and gives the stresses. Our own scripts combine them and fit the constants.", "caveats": ["Those differ slightly, which adds to the error of any difference between the runs, and can by itself fail a check."]}, "caution": "Some of these results are doubtful; see the notes after them.", "values": {"bulk_modulus_in_GPa": 147, "shear_modulus_in_GPa": 94, "Young's_modulus_in_GPa": 232}, "structure": {"cell": {"a": 4.096, "c": 10.075}, "sites": [["Gd", "2a", 0, 0, 0], ["Rh", "4d", 0, 0.5, 0.25], ["Si", "4e", 0, 0, 0.3757]], "relaxed_in": "B3LYP", "starting_structure": "a calculated one from the Materials Project"}, "notes_on_the_results": {"notes": ["The DFT code strained the relaxed crystal in B3LYP. Its largest moment is 7.15 μB. Its stresses are corrected for a coarse k-mesh by runs of r²SCAN. r²SCAN has next to no gap there, so a second coarse mesh checks that correction. With unscreened exchange a metal's shear constants may be further off.", "Elastic constants in GPa (atoms relaxed under strains of about 2%, x along a and y in the plane of a and b): C₁₁ = 263, C₁₂ = 103, C₁₃ = 89.6, C₃₃ = 237, C₄₄ = 94.2, C₆₆ = 128.", "A polycrystal, by Hill's mean: bulk modulus 147 GPa, shear modulus 94.0 GPa, Young's modulus 232 GPa, Poisson's ratio 0.24.", "With 147 k-points on the coarse mesh in place of 64, the bulk and shear moduli are 147 and 93.5 GPa, and single strains' stiffnesses move by up to 3%.", "Held at B3LYP's lattice and not its own, and with its atoms relaxed, r²SCAN gives a bulk modulus of 141 GPa and a shear modulus of 90.6 GPa."], "on_the_method": {"caveats": ["The DFT code strained the relaxed crystal in B3LYP. Its largest moment is 7.15 μB. Its stresses are corrected for a coarse k-mesh by runs of r²SCAN.", "r²SCAN has next to no gap there, so a second coarse mesh checks that correction. With unscreened exchange a metal's shear constants may be further off.", "With 147 k-points on the coarse mesh in place of 64, the bulk and shear moduli are 147 and 93.5 GPa, and single strains' stiffnesses move by up to 3%."]}}, "run_times": {"this_calculation": ["r²SCAN relaxation in a fixed cell for the elastic constants, 5 runs (10 atoms, 1,176 k-points, spin-polarised): from 59 s (3 steps) to 7.9 min (4 steps) on 16 vCPUs, summing to 20 min.", "B3LYP relaxation in a fixed cell for the elastic constants, 5 runs (10 atoms, 64 k-points, spin-polarised, 4 steps): 4.2 to 7.8 min each on 16 vCPUs (Intel Xeon), summing to 32 min.", "r²SCAN single point for the elastic constants, 9 runs (10 atoms, spin-polarised): from 7 s (64 k-points) to 11 s (147 k-points) on 4 vCPUs (AMD EPYC), summing to 81 s.", "r²SCAN single point for the elastic constants, 5 runs (10 atoms, 1,176 k-points, spin-polarised): 63 s to 2.3 min each on 16 vCPUs, summing to 7.7 min.", "B3LYP single point for the elastic constants, 4 runs (10 atoms, 147 k-points, spin-polarised): 3.6 to 7.1 min each on 16 vCPUs (Intel Xeon), summing to 20 min.", "Together these used 21 vCPU-hours."]}}